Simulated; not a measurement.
{"formula": "Tm2Sn2O7", "space_group": "Fd-3m", "property": "electric field gradients and quadrupole couplings", "method": {"name": "r²SCAN", "program": "our DFT code", "known_error": "In our tests on 74 crystals, 83 quadrupole couplings of various elements lay typically 10% from the measured ones, and within 25% four times in five, though small ones can be far off."}, "notes": ["The gradients are for atoms at rest. Vzz is the tensor's principal value of largest size. A coupling is the size of eQVzz/h, for the isotope's tabulated quadrupole moment Q (Stone, IAEA, INDC(NDS)-0833, 2021). A site's number counts its element's sites in the structure's order.", "Spin–orbit coupling is left out, which can move the gradients at and beside Sn. In our tests it moved some heavy elements' by next to nothing, and Bi's in Bi₂Se₃ by over half.", "Any hyperfine field from the 4f moments of Tm is left out.", "The remaining notes are on the crystal's structure and ground state.", "Tm is calculated as trivalent, with its 4f electrons held in the core, so their moment and levels are left out. Its PAW file is pslibrary's, regenerated with an added f projector that was set by agreement with VASP.", "Tm's empty 4f level may really lie below the conduction band, and narrow the gap.", "The gap in r²SCAN is usually too narrow, unless a real 4f level lies inside it.", "The ground state's values with spin–orbit coupling are our DFT code's without it, plus the changes that VASP finds in r²SCAN, since our DFT code can't add it with our PAW files that hold 4f electrons in the core."], "structure": {"origin_choice": 2, "cell": {"a": 10.298}, "sites": [["Tm", "16c", 0, 0, 0], ["Sn", "16d", 0.5, 0.5, 0.5], ["O", "8a", 0.125, 0.125, 0.125], ["O", "48f", 0.4096, 0.125, 0.125]], "relaxed_in": "r²SCAN", "starting_structure": "a calculated one from the Materials Project"}, "values": {"sites": {"Tm": {"Vzz_1e21_V_per_m2": null}, "Sn": {"Vzz_1e21_V_per_m2": 11.0, "asymmetry": 0.0}, "O1": {"Vzz_1e21_V_per_m2": 0.0}, "O2": {"Vzz_1e21_V_per_m2": -5.24, "asymmetry": 0.06, "Vzz_axis": "along ⟨110⟩", "isotope": "17O", "quadrupole_coupling_size_MHz": 3.24, "highest_NQR_line_MHz": 0.971}}}, "ground_state": {"method": "r²SCAN", "program": "our DFT code", "energy_above_hull_meV_per_atom": 0, "magnetic_order_without_4f_moments": "none"}, "notes_on_the_results": {"notes": ["In 10²¹ V/m², Vzz comes out as −20.2 (asymmetry 0.00) at Tm. That isn't given as a value, since the 4f electrons are frozen as a round shell, which leaves out their own gradient.", "By Löwdin's projections, O2's p orbital along the axis of Vzz holds 1.78 electrons, and the two across it 1.65 each on average. These counts move charge from anions to cations, so they compare only between sites with like neighbours, and to about 0.03 electron. In our tests an imbalance of under 0.2 electron followed the gradient poorly."]}, "run_times": {"this_property": ["Our DFT code, r²SCAN single point with electric field gradients (22 atoms, 5×5×5 k-mesh): 8 s on 4 vCPUs (AMD EPYC).", "Our DFT code, r²SCAN single point (22 atoms, 5×5×5 k-mesh): 14 s on 4 vCPUs (AMD EPYC).", "Together these used 88 vCPU-seconds."]}}